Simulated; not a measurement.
{"formula": "YRh4ZnIn2", "space_group": "P4/mmm", "property": "surface energy and work function", "of": {"face": "(0 0 1)", "terminations": ["half a plane of Rh, with ZnIn at 1.50 Å beneath it as cut", "half a plane of Rh, with YIn at 1.73 Å beneath it as cut"]}, "method": {"name": "r²SCAN on a slab", "program": "dft", "known_error": "In our r²SCAN tests, work functions were 0.2 eV too low on average and up to 0.7 (37 faces of 16 crystals), and five elements' mean surface energies within 21% of measurement; compounds' are untested."}, "notes": ["The surface stress is rough: in our test on one face of a metal, it went from 0.8 to 1.9 N/m with the mesh and the thickness.", "The cut leaves half of one plane on each side, and a face that ends in a whole plane can have very different values.", "The cut breaks 19.7 Rh–In (2.71 to 2.84 Å), 14.8 Rh–Rh (2.99 to 3.19 Å), 9.8 Rh–Zn (2.71 Å), 9.8 Y–Rh (2.84 Å), 4.9 Y–In (3.23 Å) and 4.9 Zn–In (3.23 Å) bonds per nm², for the two new faces together.", "The slab's two sides differ, so its energy and stress are their means, and any pair of numbers is in the order of the terminations.", "The slab is bare and stoichiometric. A learned potential (PET-OMat) chose its cut and starting positions, from which r²SCAN relaxed it, with its middle held. A reconstruction may have been missed, and no other thickness was tried."], "values": {"mean_surface_energy_J_per_m2": 1.88, "work_function_eV": [4.01, 3.77], "mean_tensile_surface_stress_averaged_over_directions_N_per_m": 0.4, "outer_atoms_move_out_from_slab_middle_A": [{"Rh": -0.33}, {"Rh": -0.38}]}, "structure": {"cell": {"a": 4.506, "c": 6.458}, "sites": [["Y", "1a", 0, 0, 0], ["Rh", "4i", 0, 0.5, 0.2682], ["Zn", "1d", 0.5, 0.5, 0.5], ["In", "1b", 0, 0, 0.5], ["In", "1c", 0.5, 0.5, 0]], "relaxed_in": "r²SCAN", "starting_structure": "a calculated one from the Open Quantum Materials Database", "slab": {"atoms": 32, "thickness_A": 12.9, "surface_cell": {"a": 6.37, "b": 6.37, "gamma": 90.0}}}, "ground_state": {"method": "r²SCAN", "program": "dft", "energy_above_hull_meV_per_atom": 0, "magnetic_order": "none"}, "notes_on_the_results": {"notes": ["Another cut of this face gives 2.07 J/m², as the mean of its two sides.", "Another cut of this face gives 1.94 J/m²."]}, "run_times": {"this_property": ["The learned potential PET-OMat, first guess at the structure, which DFT may not use (8 atoms): 10 s on 4 vCPUs (AMD EPYC).", "The learned potential PET-OMat, screening and relaxations of candidate slabs, 3 runs (at most 112 atoms): from 34 s (1 face) to 2.7 min (13 faces) on 16 vCPUs (AMD EPYC), summing to 4.0 min.", "r²SCAN relaxation in a fixed cell, 6 runs (cell with vacuum): from 26 s (24 atoms, 48 k-points, 4 steps) to 71 s (48 atoms, 20 k-points, 5 steps) on 16 vCPUs, summing to 4.2 min.", "r²SCAN single point, 8 runs: from 16 s (16 atoms, 891 k-points) to 2.5 min (48 atoms, 42 k-points, cell with vacuum) on 16 vCPUs, summing to 6.6 min.", "r²SCAN single point, 4 runs: from 32 s (8 atoms, 1,620 k-points) to 79 s (8 atoms, 1,512 k-points) on 4 vCPUs (Intel Xeon), summing to 3.1 min.", "Together these used 4.2 vCPU-hours.", "These runs were for 6 cuts of its faces together."]}}